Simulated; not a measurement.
{"formula": "AgMnSeF2", "space_group": "P4/mmm", "property": "magnetic moments under pressure", "method": {"name": "r²SCAN, from cells of slightly less and more volume with the shape and atoms relaxed, at 0 K", "program": "dft", "known_error": "In our tests of r²SCAN on three strongly magnetic metals, the net moment's fall with pressure was within 12% of the measured one in two of them, but three times too small in YFe₂, and in 29 crystals whose d ln m/d ln V was 1 or more, another meta-GGA found no magnetic order in half, and typically differed by a factor of two in the rest."}, "notes": ["The remaining notes are on the crystal's structure and ground state.", "Without a U, r²SCAN can turn an insulating oxide or halide with moments into a metal.", "r²SCAN can give a metal moments that are too large, or that the real one lacks, and can choose the wrong order."], "values": {"log_moment_slope_with_log_volume": 0.39, "hydrostatic_bulk_modulus_GPa": 58.8}, "structure": {"cell": {"a": 3.875, "c": 5.474}, "sites": [["Ag", "1a", 0, 0, 0], ["Mn", "1d", 0.5, 0.5, 0.5], ["Se", "1c", 0.5, 0.5, 0], ["F", "2e", 0, 0.5, 0.5]], "relaxed_in": "r²SCAN", "starting_structure": "a calculated one from the Alexandria database"}, "ground_state": {"method": "r²SCAN", "program": "dft", "energy_above_hull_meV_per_atom": 95, "magnetic_order": "ferromagnetic"}, "notes_on_the_results": {"notes": ["With 2% less and more volume (steps of 0.02 in ln V), and the shape and atoms relaxed, in the same magnetic order, the pressure changes by +1.26 and −1.09 GPa, which is a bulk modulus of 58.8 GPa. Each 1% of volume changes a by 0.13% and c by 0.75%.", "The integral of the spin density's size, which is 0.91 μB per atom, changes by −0.87% when squeezed and by +0.68% when stretched, so d ln m/d ln V is 0.39. The net moment changes by −0.003 and +0.011 μB per formula unit."]}, "run_times": {"this_property": ["r²SCAN relaxation in a fixed cell, 7 runs (5 atoms, 1,134 k-points, spin-polarised, 1 step): 8 to 12 s each on 16 vCPUs (AMD EPYC), summing to 69 s."]}}